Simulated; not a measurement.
{"formula": "Ba3CaSn2O9", "space_group": "P-3m1", "property": "electric field gradients and quadrupole couplings", "method": {"name": "r²SCAN", "program": "dft", "known_error": "In our tests on 74 crystals, none a known magnet or with a U, 83 quadrupole couplings lay typically 10% from the measured ones, but small ones can be far off, and in four salts with nearly degenerate d orbitals Fe's Mössbauer splittings were mostly 1.6 to 3 times too large."}, "notes": ["The gradients are for atoms at rest. Vzz is the tensor's principal value of largest size. A coupling is the size of eQVzz/h, for the isotope's tabulated quadrupole moment Q (Stone, IAEA, INDC(NDS)-0833, 2021). A site's number counts its element's sites in the structure's order.", "Spin–orbit coupling is left out, which can move the gradients at and beside Sn. In our tests it moved some heavy elements' by next to nothing, and Bi's in Bi₂Se₃ by over half.", "The gradients are those of the magnetic state, whose order, uneven filling of the orbitals or slight distortion can give a site a gradient or an asymmetry that the structure's symmetry forbids. Where it makes a site's atoms differ, the largest is given. An NQR line leaves out the hyperfine field of that order, which would split it.", "The remaining notes are on the crystal's structure and ground state.", "r²SCAN can give a metal moments that are too large, or that the real one lacks, and can choose the wrong order."], "caution": "Some of these results are doubtful; see the notes after them.", "values": {"sites": {"Ba1": {"Vzz_1e21_V_per_m2": 1.0, "asymmetry": 0.0, "isotope": "137Ba", "quadrupole_coupling_size_MHz": 5.71, "highest_NQR_line_MHz": 2.85}, "Ba2": {"Vzz_1e21_V_per_m2": 2.11, "asymmetry": 0.0, "isotope": "137Ba", "quadrupole_coupling_size_MHz": 12.1, "highest_NQR_line_MHz": 6.03}, "Ca": {"Vzz_1e21_V_per_m2": -1.37, "asymmetry": 0.0, "isotope": "43Ca", "quadrupole_coupling_size_MHz": 1.35, "highest_NQR_line_MHz": 0.29}, "Sn": {"Vzz_1e21_V_per_m2": 0.06, "asymmetry": 0.0}, "O1": {"Vzz_1e21_V_per_m2": 8.58, "asymmetry": 0.07, "Vzz_axis": "towards a neighbouring Sn", "isotope": "17O", "quadrupole_coupling_size_MHz": 5.31, "highest_NQR_line_MHz": 1.59}, "O2": {"Vzz_1e21_V_per_m2": 3.94, "asymmetry": 0.32, "Vzz_axis": "at 41° to its shortest bond (to Sn)", "isotope": "17O", "quadrupole_coupling_size_MHz": 2.44, "highest_NQR_line_MHz": 0.718}}}, "structure": {"cell": {"a": 5.927, "c": 7.493}, "sites": [["Ba", "1a", 0, 0, 0], ["Ba", "2d", "1/3", "2/3", 0.3359], ["Ca", "1b", 0, 0, 0.5], ["Sn", "2d", "1/3", "2/3", 0.8449], ["O", "3e", 0.5, 0, 0], ["O", "6i", 0.1749, 0.8251, 0.6812]], "relaxed_in": "r²SCAN", "starting_structure": "a calculated one from the Alexandria database"}, "ground_state": {"method": "r²SCAN", "program": "dft", "energy_above_hull_meV_per_atom": 115, "magnetic_order": "ferromagnetic", "kind_of_order_is_decided_in_this_method": false}, "notes_on_the_results": {"notes": ["By Löwdin's projections, O1's p orbital along the axis of Vzz holds 1.54 electrons, and the two across it 1.76 each on average; O2's p orbital along the axis of Vzz holds 1.56 electrons, and the two across it 1.68 each on average. These counts move charge from anions to cations, so they compare only between sites with like neighbours, and to about 0.03 electron. In our tests such counts followed large changes of a gradient, but not always those of about 10%.", "At Ba1, Ba2, Ca and Sn, a coarser mesh of k-points may change the gradient by up to a quarter, or by 0.04 × 10²¹ V/m² where it is small.", "The remaining notes are on the crystal's structure and ground state.", "The magnetic order is undecided, since the lowest states are too close to rank with confidence.", "The ground state's Fermi level lies about 0.3 eV below a gap of about 3.3 eV, with 2 holes between them for every 15 atoms. The crystal's carriers and moments are those of holes in its anions' p bands. A functional without exact exchange spreads such holes too far, and so can a hybrid on the same symmetric structure. A real crystal would probably trap them, on single anions or in bonds between two, and not be a magnetic metal."]}, "run_times": {"this_property": ["r²SCAN single point with electric field gradients, 2 runs (15 atoms, spin-polarised): 27 s (525 k-points) and 41 s (972 k-points) on 16 vCPUs (AMD EPYC).", "r²SCAN single point (15 atoms, 486 k-points, spin-polarised): 35 s on 16 vCPUs (AMD EPYC).", "Together these used 27 vCPU-minutes."]}}